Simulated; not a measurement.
{"step": "TiF4* + H* → TiF3* + HF*", "face": "Al₃Ti(110)", "about": "Part of a network of reactions for the thermal atomic layer deposition of Al3Ti on itself. The slab was cut from the crystal at rev-vdW-DF2's lattice (a = 3.833, c = 8.610 Å), and is 8.1 Å thick, with its lowest 57% of atoms held and Al outermost. In rev-vdW-DF2 it had the lowest surface energy of 23 endings of 9 low-index faces that aren't polar, each in its smallest cell, at chemical potentials midway between those of the film's equilibria with its two neighbouring solids. In rev-vdW-DF2's tests of this slab with Cl, CO and an adatom, a finer k-mesh than the energies' moved an energy of adsorption by up to 0.03 eV (1.9%), a wider cell (where the site was the same) by 0.007 eV (0.5%), and more held layers by 0.07 eV (4.5%), where the percentages are of those energies' mean size.", "method": "Plane-wave PAW DFT in our DFT code. rev-vdW-DF2 made the structures and vibrations, from starts that learned potentials proposed, and r²SCAN+rVV10, optB88-vdW and RPBE are single points on those structures. optB88-vdW is close kin to rev-vdW-DF2, so their agreement shows little, and RPBE has no dispersion, so it binds large fragments too weakly. A star marks what is adsorbed. Each fragment is alone in its cell on a clean face, where a film that grows is crowded and rough. Energies are electronic, with no zero-point energy unless they say so. The slab is Al66Ti18, with its lowest 48 atoms held, in a cell of 1.40 nm² by 25 Å, with a dipole correction. Its k-mesh is 2×2 shifted for structures and 3×3 shifted for energies, which are extrapolated from a Gaussian smearing of 0.2 eV. Each energy had a search for lower electronic states. rev-vdW-DF2's also tested for a magnet, and the other methods have spin only where it found one. Wavenumbers are with the slab held still, so by the reduced mass the stretch of a bond to one of its atoms is too low, by up to about half where that atom is much the lighter. Reactants and products are each at their lowest found, and apart, from runs that aren't among those timed here. For a metal complex that any cycle doses, a whole silane, H2, O2, O3 and N2O, that is only among the forms in which it lands from the gas. Atoms count as bonded within 1.22 times the sum of their covalent radii plus 0.1 Å, and hollows of different stacking aren't told apart.", "search": "The learned potential PET-MAD began 18 scans and 40 guesses with the bonds half made, and refined the lowest, which it also tried at 24 other places. Another learned potential climbed from 32 copies of the lowest tops. DFT tried 3 of the lowest paths, and a lower one may exist. Moves between sites and conformers are taken to be faster than the step. One calculator jumped between all these structures, which is the likely cause of any warning on its trajectory's energy.", "known_errors": ["Against 15 barriers of small molecules on Ru, Rh, Ir and NiAl, derived from measurements (three are those of functionals that match molecular beams, one of them RPBE), the mean absolute error was 0.41 eV (46% of the mean size) in rev-vdW-DF2, 0.50 (55%) in r²SCAN+rVV10, 0.35 (39%) in optB88-vdW and 0.16 (18%) in RPBE. On average rev-vdW-DF2 put the 7 from the gas 0.56 eV (77%) too low, the 5 splittings on the surface 0.29 eV (31%) too low and the 3 recombinations 0.28 eV (22%) too high. In rev-vdW-DF2, 29 differences between them of over 0.2 eV (0.87 on average) were 58% off, and 86% had the right sign. So rev-vdW-DF2 missed our pass mark (0.2 eV and 25%, with differences under 50% off and 85% right in sign). RPBE met it. Trends between faces are barely tested. No measured case had a halogen, a precursor or a large ligand, or was on Mo or a silicide.", "In all 26 whole reactions that were checked against tabulated enthalpies (of metal halides, carbonyls and RuO₄), all four methods put the way from the gaseous precursor to the film too far uphill, by a mean 1.6 to 1.9 eV a molecule (47% to 57% of the mean size). Their spread doesn't show this error, and how it's shared among the steps is unknown.", "A random 162 steps were searched again on PET-MAD alone, about three times as hard and from another seed. In rev-vdW-DF2 its top was over 0.1 eV lower (about 14% of a typical barrier) in 24, and that much higher in 11. Only 10 of the lower ones were converged saddles that lead to the products, and those were at most 0.5 eV lower.", "As a test of the program alone, VASP made r²SCAN+rVV10 single points on the same structures for 1099 steps of smaller fragments without spin. Its barriers differed from our DFT code's by a mean 0.004 eV (0.6% of their mean size), and by at most 0.03."], "outcome": "The top is a saddle that was converged on DFT's forces, with a negative curvature along its mode. DFT relaxations from its two sides gave the structures before and after it. Those could stop at 0.05 eV/Å, so either may be a shelf and no true minimum. It's the highest point of a path of several stages, not all of which DFT followed.", "top_above_the_reactants_eV": {"rev-vdW-DF2": 2.33, "r²SCAN+rVV10": 2.38, "optB88-vdW": 2.4, "RPBE": 1.91, "range": "0.49 eV, 22% of their mean size (0.07 eV without RPBE)"}, "reaction_energy_eV": {"rev-vdW-DF2": 2.24, "r²SCAN+rVV10": 2.3, "optB88-vdW": 2.32, "RPBE": 1.84, "range": "0.48 eV, 22% of their mean size (0.08 eV without RPBE)", "signs": "agree"}, "rates": {"about": "By transition-state theory, at kT/h over the highest in free energy of the top and the two sides, with no tunnelling, diffusion or count of equivalent paths. Where two fragments meet, a constant is per site, and is to be multiplied by both coverages. The adsorbate's atoms vibrate harmonically on a rigid slab, with imaginary modes and those under 50 cm⁻¹ raised to that, which understates the entropy of what is loosely bound.", "°C": [200, 300, 400], "forward": {"rev-vdW-DF2_zero_point_change_to_the_top_eV": 0.03, "rev-vdW-DF2_prefactor_over_the_top_at_300_°C_per_s": "4.3e+14", "log10_rate_constant_per_s": {"rev-vdW-DF2": [-10.6, -6.1, -2.9], "r²SCAN+rVV10": [-11.1, -6.5, -3.3], "optB88-vdW": [-11.4, -6.7, -3.5], "RPBE": [-6.2, -2.4, 0.2], "range": [5.2, 4.3, 3.7], "range_without_RPBE": [0.8, 0.6, 0.6]}}, "backward": {"rev-vdW-DF2_zero_point_change_to_the_top_eV": 0.01, "rev-vdW-DF2_prefactor_over_the_top_at_300_°C_per_s": "1.1e+12", "log10_rate_constant_per_s": {"rev-vdW-DF2": [11.0, 11.2, 11.3], "r²SCAN+rVV10": [11.1, 11.3, 11.4], "optB88-vdW": [11.1, 11.2, 11.3], "RPBE": [11.2, 11.4, 11.5], "range": [0.2, 0.2, 0.2], "range_without_RPBE": [0.1, 0.1, 0.1]}}}, "in_rev-vdW-DF2": {"apart": {"TiF4*": "Ti to 4 Al and 1 Ti; F to 1 Al (×4)", "H*": "H to 2 Al and 1 Ti", "TiF3*": "Ti to 4 Al and 1 Ti; F to 1 Al (×3)", "HF*": "no bond to the slab"}, "along_the_path": {"before": {"eV_against_the_top_on_the_structures_mesh": -0.33, "parting_Ti1–F5_Å": 2.16, "forming_F5–H6_Å": 1.02, "bonded": "Ti to 4 Al and 1 Ti; F to 1 Al (×3)"}, "top": {"eV_against_the_top_on_the_structures_mesh": 0.0, "parting_Ti1–F5_Å": 3.73, "forming_F5–H6_Å": 0.95, "bonded": "Ti to 4 Al and 1 Ti; F to 1 Al (×3)"}, "after": {"eV_against_the_top_on_the_structures_mesh": -0.07, "parting_Ti1–F5_Å": 5.27, "forming_F5–H6_Å": 0.95, "bonded": "Ti to 4 Al and 1 Ti; F to 1 Al (×3)"}}, "at_the_top": {"bonds_to_the_slab_Å": {"Ti1–Ti(s)": [2.6], "Ti1–Al(s)": [2.81, 2.84, 2.86, 2.94], "F2–Al(s)": [1.88], "F3–Al(s)": [1.86], "F4–Al(s)": [1.9]}, "own_bonds_Å": {"Ti1–F2": 1.99, "Ti1–F3": 2.03, "Ti1–F4": 1.97, "F5–H6": 0.95}, "bader_charge_e": -1.44, "bader_charges_e": {"Ti1": 1.21, "F2": -0.85, "F3": -0.85, "F4": -0.84, "F5": -0.73, "H6": 0.64}, "work_function_eV": {"clean": 4.3, "with_it": 4.71}, "d_band_centre_of_the_bonded_atoms_when_clean_eV": 1.23, "moment_of_the_cell_μB": 0.49, "largest_move_of_a_slab_atom_Å": 0.13, "wavenumbers_cm-1": "38i 30 64 111 114 141 145 192 203 247 279 298 305 322 401 427 479 3596", "structure_Å": "Ti1 0.00 0.00 1.31; F2 -1.20 -1.49 1.84; F3 -1.29 1.48 1.84; F4 1.39 1.31 1.80; F5 1.95 -2.60 3.13; H6 2.38 -2.91 2.34; Ti(s) 0.04 -0.04 -1.29; Al(s) -1.36 -2.22 0.12; Al(s) 1.47 2.09 0.07; Al(s) 1.42 -2.19 -0.05; Al(s) -1.39 2.12 0.10"}}, "doubts": ["Some of these results are doubtful; see the notes after them."], "notes_on_the_results": {"doubts": ["TiF3* has a moment in r²SCAN+rVV10 that differs from rev-vdW-DF2's by over 2 μB, so that energy may include the slab's own magnetism.", "The top has a moment in r²SCAN+rVV10 that differs from rev-vdW-DF2's by over 2 μB, so that energy may include the slab's own magnetism."]}, "run_times": ["a search for a fragment's poses with the learned potential PET-MAD (89 atoms): 712 s on 16 vCPUs (Intel Xeon).", "a search for a step's saddles with the learned potential PET-MAD (90 atoms): 1,066 s on 16 vCPUs (AMD EPYC).", "rev-vdW-DF2 search for a saddle and its ends in our DFT code, with the learned potential PET-MAD choosing the steps, 2 runs (90 atoms): 423 to 3,390 s each on 16 vCPUs (AMD EPYC).", "rev-vdW-DF2 relaxation of a slab in our DFT code (84 atoms): 22 s on 16 vCPUs (AMD EPYC).", "rev-vdW-DF2 single point on a slab in our DFT code, with a search for lower electronic states, 3 runs (84 to 90 atoms): 16 to 228 s each on 16 vCPUs (AMD EPYC).", "r²SCAN+rVV10 single point on a slab in our DFT code, with a search for lower electronic states, 2 runs (84 to 90 atoms): 87 to 968 s each on 16 vCPUs (AMD EPYC).", "optB88-vdW single point on a slab in our DFT code, with a search for lower electronic states, 2 runs (84 to 90 atoms): 23 to 222 s each on 16 vCPUs (AMD EPYC, Intel Xeon).", "RPBE single point on a slab in our DFT code, with a search for lower electronic states, 2 runs (84 to 90 atoms): 21 to 181 s each on 16 vCPUs (AMD EPYC, Intel Xeon).", "searches for saddles and their ends with a learned potential, and not DFT (90 atoms): 32 s on one shared H100.", "rev-vdW-DF2 force constants of an adsorbate by finite differences in our DFT code (90 atoms): 1,150 s on 16 vCPUs (Intel Xeon)."]}